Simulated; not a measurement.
{"formula": "Ga4Sb3As", "space_group": "P-43m", "property": "refractive index and optical absorption", "method": {"name": "r²SCAN+rVV10 by independent particles, moved to HSE06's gap, without excitons, local fields, phonons or spin–orbit coupling", "program": "dft", "known_error": "In our tests on 54 crystals with direct gaps over 1.2 eV, it missed the refractive index measured below the gap by 3% on average, while Abbe numbers were about a quarter too high, and absorption near the edge was often only half the measured."}, "notes": ["The remaining notes are on the crystal's structure and ground state.", "With spin–orbit coupling a gap in r²SCAN+rVV10 is usually too narrow, so it needn't be nearer the real one than the gap without."], "caution": "Some of these results are doubtful; see the notes after them.", "structure": {"cell": {"a": 5.993}, "sites": [["Ga", "4e", 0.241, 0.241, 0.241], ["Sb", "3c", 0, 0.5, 0.5], ["As", "1a", 0, 0, 0]], "relaxed_in": "r²SCAN+rVV10", "starting_structure": "an ordered model of a disordered alloy, made by putting other elements into a structure from the Materials Project or the Crystallography Open Database and relaxing it with the learned potential PET-OMat"}, "values": {"refractive_index_at_long_wavelengths": 3.67, "electronic_permittivity": 13.5, "refractive_index_at_589_nm": 4.77, "abbe_number": null, "onset_of_direct_absorption_at_1_per_μm_eV": 0.78, "onset_above_band_gap_eV": 0.31, "onset_of_direct_absorption_at_10_per_μm_eV": 1.97, "direct_absorption_at_589_nm_per_μm": 20, "efficiency_of_an_ideal_solar_cell_0.5_μm_thick_by_direct_absorption_percent": 10.7}, "measured": ["Measured on GaAs0.25Sb0.75 (alloy): electronic permittivity 12.1 (film, 77 K, spectral thermal emittance)."], "ground_state": {"method": "r²SCAN+rVV10", "program": "dft", "energy_above_hull_meV_per_atom": 24, "magnetic_order": "none"}, "notes_on_the_results": {"notes": ["Every transition is moved up by 0.36 eV, which makes the least direct gap 0.71 eV, as in HSE06. The band gap in HSE06 is 0.47 eV, and without phonons nothing is absorbed between the two.", "The transition across r²SCAN+rVV10's least direct gap, at Γ, is allowed: its Kane energy 2|p|²/m is 13.74 eV, as a mean over polarisations. That is summed over the 3 transitions within about 0.03 eV of the lowest.", "Up to 8 eV, the mean ε₂, smoothed, has a peak of 25 at 4.3 eV.", "Light of 589 nm lies above the direct gap, so the index there is the real part of a complex one, which we haven't tested and which can change fast with the wavelength. The index doesn't rise from 656 nm to 486, where it is 4.34 and 4.12, so it has no Abbe number.", "Sunlight (AM1.5G) offers 66.8 mA/cm² above the band gap of 0.47 eV, of which a film 500 nm thick on a mirror, with no reflection at its front, absorbs 55.1 by direct transitions. With only the radiative loss of a perfect absorber with that gap, a film's efficiency would be 10.7%. That is as uncertain as the absorption near the edge.", "The shift exceeds the gap that it corrects, so the strength of the absorption near the edge is uncertain.", "Spin–orbit coupling, which is left out, narrows the least direct gap by 0.22 eV, and may move the onsets by as much. A solar cell's efficiency could be far from this one.", "The onsets share the error of HSE06's gap. In our tests on 27 semiconductors to which it gave under 1 eV, HSE06 missed the measured gap by 0.2 eV on average.", "The remaining notes are on the crystal's structure and ground state.", "In r²SCAN+rVV10, a gap as narrow as this crystal's is often half the real one, or less."]}, "run_times": {"this_property": ["HSE06 single point with band energies, 2 runs (8 atoms, 5×5×5 k-mesh): 42 s (bands at 2 k-points) and 42 s (bands at 3 k-points) on 16 vCPUs (AMD EPYC).", "r²SCAN+rVV10 single point with independent-particle optics, 2 runs (8 atoms, 256 k-points): 17 s (1 k-point for the optics, 11 empty bands) and 2.3 min (40 empty bands) on 4 vCPUs (AMD EPYC).", "Together these used 33 vCPU-minutes."]}}